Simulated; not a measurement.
{"formula": "KAu4In2", "space_group": "I4/mcm", "property": "orbital make-up of the electronic states", "method": {"name": "r²SCAN, with Löwdin's projections of the states", "program": "our DFT code", "known_error": "In our tests on 61 crystals, our DFT code and VASP agreed within 0.05 eV on a centre and 1 point on a share nine times in ten, but another choice of orbitals often changes a share by 10 to 60% of itself, and typically moves a centre by 0.1 eV, or by 0.3 for an early metal's d and 0.7 for a metal's p."}, "notes": ["Our DFT code projects the states on free atoms' orbitals, made orthogonal by Löwdin's method, and our own script averages over energy, so counts and shares are approximate.", "A shell's centre is the mean energy of the middle 80% of its filled states, over all its element's atoms, and its marks are the means around their 10% and 90% points. Its count includes its share of the bonds, so a formally empty shell has one too.", "Energies are from the Fermi level, and states are counted down to −12 eV, or −17 for K 3p, In 5s and In 5p. A shell may have gaps between its marks, so its centre is a mean and needn't be a level. Weight in a distant band can pull a mark far out, and the centre too.", "Densities of states are of both spins, and are converged to about 5%, except beside narrow peaks and in dips. Those at the Fermi level are averaged over about 0.1 eV, so beside a steep edge they take in its tail.", "The empty d shell of K isn't projected on, though those of Ca, Sr and Ba are. So the other atoms' figures take in part of that weight, and can read up to about a fifth higher than they would beside one of those three.", "The rest of the states lies in shells that aren't named, such as most elements' outer s, or in no orbital, as between the atoms. Most metals' empty p shells aren't projected on, so their neighbours' counts and shares take in part of that weight.", "These states are calculated without spin–orbit coupling, which would split Au 5d and In 5p."], "structure": {"cell": {"a": 8.735, "c": 8.426}, "sites": [["K", "4a", 0, 0, 0.25], ["Au", "16l", 0.1512, 0.6512, 0.1651], ["In", "8h", 0.3553, 0.8553, 0]], "relaxed_in": "r²SCAN", "starting_structure": "a measured one from the Crystallography Open Database"}, "values": {"filled_shells": {"K 3p": {"electrons_per_atom": 6.0, "centre_eV": -14.79, "lower_mark_eV": -14.9, "upper_mark_eV": -14.7}, "Au 5d": {"electrons_per_atom": 9.7, "centre_eV": -4.61, "lower_mark_eV": -6.0, "upper_mark_eV": -3.1}, "In 5s": {"electrons_per_atom": 1.4, "centre_eV": -5.77, "lower_mark_eV": -8.5, "upper_mark_eV": -1.1}, "In 5p": {"electrons_per_atom": 2.3, "centre_eV": -3.38, "lower_mark_eV": -6.9, "upper_mark_eV": -0.4}}, "states_at_the_fermi_level_per_eV_per_atom": 0.25, "mean_states_per_eV_per_atom_in_ranges_from_the_fermi_level": {"−1.5 to 0 eV": 0.31, "−0.3 to 0 eV": 0.29, "0 to 0.3 eV": 0.27, "0 to 1.5 eV": 0.3}, "shares_at_the_fermi_level_percent": {"In 5p": 53, "Au 5d": 15, "In 5s": 9, "the rest": 23}, "states_at_the_fermi_level_per_eV_per_atom_of_its_element": {"Au 5d": 0.065, "In 5s": 0.079, "In 5p": 0.47}}, "ground_state": {"method": "r²SCAN", "program": "our DFT code", "energy_above_hull_meV_per_atom": 0, "magnetic_order": "none"}, "notes_on_the_results": {"notes": ["Within 1.5 eV of the Fermi level the density of states, per eV and atom and averaged over about 0.1 eV, is highest (0.39) at +0.35 eV. Within 1.5 eV of the Fermi level it is lowest (0.25) at the Fermi level."]}, "run_times": {"this_property": ["Our DFT code, r²SCAN single point with density of states (14 atoms, 6×6×6 k-mesh, 11×11×11 k-mesh for the density of states): 39 s on 16 vCPUs (AMD EPYC)."]}}